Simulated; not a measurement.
{"formula": "NaSi3BO8", "space_group": "P-1", "property": "the elastic constants, and the bulk, shear and Young's moduli", "method": {"name": "small strains, starting from the crystal as relaxed in optB86b-vdW", "program": "VASP 6.6.1", "run_in": "optB86b-vdW", "as_run": ["VASP strained the relaxed crystal, in optB86b-vdW."], "by_quantity": ["bulk modulus: optB86b-vdW, Hill's mean"], "in_general": "The cell is strained slightly along each independent direction, its atoms are relaxed, and the elastic constants are read from the stresses, in the ground state's own method and magnetic order. The moduli are Hill's means for a dense polycrystal at 0 K. They say how a perfect crystal gives at first, and nothing of when it yields or breaks. Our DFT code, VASP or ABINIT gives the forces and stresses, and our own scripts fit the constants to them. Outside our DFT code they also relax the atoms, and they correct VASP's stress for its cutoff."}, "notes": ["VASP strained the relaxed crystal, in optB86b-vdW."], "structure": {"cell": {"a": 6.85, "b": 7.208, "c": 7.467, "alpha": 115.64, "beta": 100.72, "gamma": 106.78}, "sites": [["Na", "2i", 0.1315, 0.2637, 0.2474], ["Si", "2i", 0.2091, 0.8162, 0.1964], ["Si", "2i", 0.3206, 0.8015, 0.6012], ["Si", "2i", 0.3534, 0.5429, 0.817], ["B", "2i", 0.222, 0.1722, 0.8521], ["O", "2i", 0.004, 0.1417, 0.8728], ["O", "2i", 0.2021, 0.7064, 0.3482], ["O", "2i", 0.2146, 0.9412, 0.7543], ["O", "2i", 0.2331, 0.6485, 0.9797], ["O", "2i", 0.2694, 0.273, 0.7245], ["O", "2i", 0.275, 0.5662, 0.6063], ["O", "2i", 0.3827, 0.3157, 0.075], ["O", "2i", 0.4162, 0.0648, 0.3273]], "relaxed_in": "optB86b-vdW", "starting_structure": "a measured one from the Crystallography Open Database"}, "values": {"bulk_modulus_in_GPa": 74, "shear_modulus_in_GPa": 47, "Young's_modulus_in_GPa": 117}, "notes_on_the_results": {"notes": ["Elastic constants in GPa (atoms relaxed under strains of about 1%, x along a and y in the plane of a and b): C₁₁ = 214, C₁₂ = 13.1, C₁₃ = 49.2, C₂₂ = 164, C₂₃ = 45.6, C₃₃ = 114, C₄₄ = 55.9, C₅₅ = 38.0, C₆₆ = 37.0, C₁₄ = 1.7, C₁₅ = 13.6, C₁₆ = 8.3, C₂₄ = −30.4, C₂₅ = 6.3, C₂₆ = −10.8, C₃₄ = −19.4, C₃₅ = 6.1, C₃₆ = 5.3, C₄₅ = 0.1, C₄₆ = 7.3, C₅₆ = −3.0.", "A polycrystal, by Hill's mean: bulk modulus 73.6 GPa, shear modulus 47.4 GPa, Young's modulus 117 GPa, Poisson's ratio 0.23."]}, "run_times": {"this_calculation": ["The learned potential PET-OMat, finite-difference Hessian to precondition DFT's relaxation, 13 runs (26 atoms): 12 to 18 s each on 4 vCPUs (AMD EPYC), summing to 3.2 min.", "VASP, optB86b-vdW relaxation in a fixed cell for the elastic constants, 13 runs (26 atoms, 64 k-points): from 5.3 min (3 steps) to 9.8 min (4 steps) on 32 vCPUs, summing to 96 min.", "Together these used 51 vCPU-hours."]}}